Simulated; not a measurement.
{"formula": "RbF", "space_group": "Fm-3m", "property": "relaxed structure and ground state", "method": {"name": "PBE0", "program": "dft", "in_general": "The crystal is relaxed with density functional theory in a plane-wave PAW code, using PBE0, a hybrid functional with a quarter of exact exchange, with spin. DFT starts from a learned potential's guess (PET-MAD or PET-OMat) where that lies near the starting structure, and from the starting structure too where the guess goes far. A few collinear magnetic orders are tried wherever a moment survives, and the relaxation keeps the starting symmetry unless such an order lowers it. All this is at 0 K, for perfectly ordered crystals, without zero-point energy, spin–orbit coupling, a Hubbard U or long-range dispersion forces. Here r²SCAN relaxes each crystal first and searches its magnetic orders. PBE0 then relaxes it again on a coarser k-mesh, and its energy is corrected to the usual mesh by the change that r²SCAN shows between the two. In HSE06, where we tested it, that leaves an error of about 2 meV per atom in an insulator, and up to 20 in a metal. Where both functionals give a crystal no moments and a gap of over 0.15 eV, and r²SCAN shows that the coarser mesh displaces its structure, that is corrected in the same way."}, "structure": {"cell": {"a": 5.686}, "sites": [["Rb", "4a", 0, 0, 0], ["F", "4b", 0.5, 0.5, 0.5]], "relaxed_in": "PBE0", "starting_structure": "a measured one from the Crystallography Open Database", "before_relaxation": {"space_group": "Fm-3m", "cell": {"a": 5.64}, "sites": [["Rb", "4a", 0, 0, 0], ["F", "4b", 0.5, 0.5, 0.5]]}}, "values": {"volume_Å3_per_atom": 22.98, "density_g_per_cm3": 3.77, "formation_energy_eV_per_atom": -2.745, "band_gap_eV": 8.3, "least_direct_gap_eV": 8.41, "magnetic_order": "none"}, "measured": ["Measured at an unlisted temperature: a = 5.640 Å (Wyckoff, Crystal Structures, volume 1, 1963; COD 9008708). The relaxed volume is 2.5% larger."], "notes_on_the_results": {"notes": ["Relaxed RbF: space group Fm-3m, 2 atoms in the primitive cell, 22.98 Å³ per atom, 3.77 g/cm³", "Neighbours: Rb has 6 F at 2.84 Å [RbF₆ octahedron]. F has 6 Rb at 2.84 Å.", "Formation energy: −2.745 eV per atom, from bcc Rb (space group Im-3m) and F₂ molecules.", "Magnetism: no moments.", "r²SCAN had relaxed the crystal to 22.38 Å³ per atom.", "Band gap (PBE0): 8.30 eV, indirect, from X to Γ. The least direct gap is 8.41 eV, at Γ. On this structure r²SCAN's gap is 6.26 eV, and its least direct gap is 6.34 eV."]}, "run_times": {"this_calculation": ["r²SCAN single point, 4 runs (2 atoms): from 1 s (1,024 k-points) to 2 s (6×6×6 k-mesh, spin-polarised) on 4 vCPUs (Intel Xeon), summing to 5 s.", "r²SCAN relaxation (2 atoms, 6×6×6 k-mesh, 4 steps): 2 s on 4 vCPUs (Intel Xeon).", "PBE0 relaxation (2 atoms, 4×4×4 k-mesh, 4 steps): 11 s on 16 vCPUs (Intel Xeon).", "r²SCAN single point with band energies, 2 runs (2 atoms, 6×6×6 k-mesh): 1 s (bands at 52 k-points) and 1 s (bands at 5 k-points) on 4 vCPUs (Intel Xeon).", "PBE0 single point with band energies, 2 runs (2 atoms, 5×5×5 k-mesh, bands at 1 k-point): 2 to 4 s each on 16 vCPUs (Intel Xeon).", "Together these used 5.1 vCPU-minutes."]}}